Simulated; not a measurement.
{"formula": "AgTcH2F8", "space_group": "P-1", "property": "a calculation that gave no result", "of": {"calculation": "magnetocrystalline anisotropy", "settings": {"functional": "r2SCAN", "self-consistent": false}}, "method": {"name": "magnetocrystalline anisotropy, for the crystal as relaxed in r²SCAN+rVV10", "program": "dft"}, "notes": ["The remaining notes are on the crystal's structure and ground state.", "Without a U, the gap in r²SCAN+rVV10 of a compound with moments on an open d shell can be several times too narrow.", "r²SCAN+rVV10 can choose the wrong magnetic order, or give one to a crystal that really has none."], "caution": "The crystal's structure or ground state is in some doubt; see the notes after the results.", "structure": {"cell": {"a": 4.628, "b": 4.744, "c": 7.135, "alpha": 93.92, "beta": 93.79, "gamma": 107.94}, "sites": [["Ag", "1a", 0, 0, 0], ["Tc", "1b", 0, 0, 0.5], ["H", "2i", 0.3119, 0.5515, 0.8337], ["F", "2i", 0.2161, 0.2173, 0.318], ["F", "2i", 0.2449, 0.76, 0.4989], ["F", "2i", 0.251, 0.2507, 0.7134], ["F", "2i", 0.3384, 0.7024, 0.9354]], "relaxed_in": "r²SCAN+rVV10", "starting_structure": "a calculated one from the Alexandria database"}, "ground_state": {"method": "r²SCAN+rVV10", "program": "dft", "energy_above_hull_meV_per_atom": 38, "magnetic_order": "ferromagnetic", "kind_of_order_is_decided_in_this_method": false}, "notes_on_the_results": {"notes": ["The anisotropy is not settled, since second variation couldn't be solved, and self-consistent runs alone aren't made for an order of so low a symmetry. The finest k-mesh has 120 points, with a smearing of 0.05 eV.", "The remaining notes are on the crystal's structure and ground state.", "The magnetic order is undecided, since the lowest states are too close to rank with confidence.", "The gap depends on the order: in r²SCAN+rVV10 and on the same k-points, another state, with opposed spins and no net moment, has a gap that is 0.11 eV wider."]}, "run_times": {"this_calculation": ["r²SCAN single point with force-theorem magnetic anisotropy, stopped by an error (12 atoms, 120 k-points, spin-polarised): 39 s on 16 vCPUs (Intel Xeon).", "r²SCAN single point (12 atoms, 120 k-points, spin-polarised): 21 s on 16 vCPUs (Intel Xeon).", "pymatgen, Ewald sums of magnetic dipoles: 1 s on 4 vCPUs (Intel Xeon).", "Together these used 16 vCPU-minutes."]}}